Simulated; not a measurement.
{"formula": "Zn2GaPN4", "space_group": "I-4", "property": "Raman spectrum", "method": {"name": "harmonic modes at Γ, from force constants, Born charges and Raman tensors by perturbation theory in r²SCAN, with Placzek's formula for a powder's areas at 532 nm and 300 K, off resonance", "program": "The DFT code, with our own scripts for the modes, their symmetries and their areas", "known_error": "In our tests on 40 insulators, half of 110 measured Raman lines were met within 1.4%, and nine in ten within 7%; the line of largest area was the one that is measured strongest in 8 of 10 crystals (whose spectra we took from memory), and no efficiency was set against a measured one."}, "notes": ["Strongest means of largest area. Widths aren't calculated, and a narrow line may stand taller.", "Only a few kinds of bond are examined in naming a mode's motion, so it may also stretch others.", "The remaining notes are on the crystal's structure and ground state.", "The gap in r²SCAN is typically 20 to 30% too narrow, by our tests."], "caution": "The crystal's structure or ground state is in some doubt; see the notes after the results.", "structure": {"cell": {"a": 4.471, "c": 8.479}, "sites": [["Zn", "2a", 0, 0, 0], ["Zn", "2c", 0, 0.5, 0.25], ["Ga", "2b", 0, 0, 0.5], ["P", "2d", 0, 0.5, 0.75], ["N", "8g", 0.2047, 0.7216, 0.6363]], "relaxed_in": "r²SCAN", "starting_structure": "a calculated one from the Alexandria database"}, "values": {"lines_allowed_by_symmetry": 15, "strongest_line_cm-1": 617, "strongest_line_percent_of_area": 43, "strongest_line_efficiency_1e-9_per_cm_per_sr": 39, "total_efficiency_1e-9_per_cm_per_sr": 90, "lines": [{"frequency_cm-1": 175, "symmetry": "E", "area_percent_of_strongest": 6, "kinetic_energy_and_motion": "Zn 86%"}, {"frequency_cm-1": 183, "symmetry": "B", "area_percent_of_strongest": 2, "kinetic_energy_and_motion": "Zn 93%"}, {"frequency_cm-1": 196, "symmetry": "B", "area_percent_of_strongest": 1, "kinetic_energy_and_motion": "Zn 49%, Ga 41%"}, {"frequency_cm-1": 235, "symmetry": "E", "area_percent_of_strongest": 8, "kinetic_energy_and_motion": "Zn 47%, Ga 47%"}, {"frequency_cm-1": 354, "symmetry": "E", "area_percent_of_strongest": 1, "kinetic_energy_and_motion": "N 38%, P 30%, Zn 16%; shifts PN₄ groups"}, {"frequency_cm-1": 393, "symmetry": "B", "area_percent_of_strongest": "<1", "kinetic_energy_and_motion": "N 40%, Ga 30%, P 20%; shifts PN₄ groups"}, {"frequency_cm-1": 501, "symmetry": "E", "area_percent_of_strongest": 11, "kinetic_energy_and_motion": "N 88%; turns PN₄ groups"}, {"frequency_cm-1": 584, "symmetry": "A", "area_percent_of_strongest": 50, "kinetic_energy_and_motion": "N 100%; turns PN₄ groups"}, {"frequency_cm-1": 607, "symmetry": "B", "area_percent_of_strongest": 3, "kinetic_energy_and_motion": "N 64%, P 34%; bends PN₄ groups"}, {"frequency_cm-1": 617, "symmetry": "A", "area_percent_of_strongest": 100, "kinetic_energy_and_motion": "N 100%; bends PN₄ groups"}, {"frequency_cm-1": 651, "symmetry": "E", "area_percent_of_strongest": 4, "kinetic_energy_and_motion": "N 71%, P 25%; bends PN₄ groups"}, {"frequency_cm-1": 692, "symmetry": "B", "area_percent_of_strongest": 5, "kinetic_energy_and_motion": "N 97%; bends PN₄ groups"}, {"frequency_cm-1": 855, "symmetry": "E", "area_percent_of_strongest": "<1", "kinetic_energy_and_motion": "N 74%, P 26%; stretches P–N antisymmetrically"}, {"frequency_cm-1": 858, "symmetry": "B", "area_percent_of_strongest": "<1", "kinetic_energy_and_motion": "N 73%, P 27%; stretches P–N antisymmetrically"}, {"frequency_cm-1": 884, "symmetry": "A", "area_percent_of_strongest": 39, "kinetic_energy_and_motion": "N 100%; stretches P–N symmetrically"}], "optical_modes_by_where_symmetry_allows_them": {"Raman": "3A", "Raman and infrared": "6B + 6E"}, "mean_electronic_permittivity": 5.13}, "ground_state": {"method": "r²SCAN", "program": "dft", "energy_above_hull_meV_per_atom": 12, "magnetic_order": "none"}, "notes_on_the_results": {"notes": ["In the vibration at 617 cm⁻¹, with the largest move of an atom taken as 0.1 Å, the first-order changes of length include +0.07 Å for Ga–N (1.93 Å long) and −0.08 to −0.02 Å for Zn–N (2.02 to 2.05 Å long, and changing most at 2.05).", "Polar modes are given at their transverse frequencies, with only the Raman area that is scattered within about 15 cm⁻¹ of those. Their longitudinal and oblique waves scatter at other frequencies, up to 971 cm⁻¹, and are left out of the lines, the total and the shares.", "A separate calculation of its harmonic spectrum, by frozen waves, found no imaginary mode at its own wavevectors.", "The remaining notes are on the crystal's structure and ground state.", "The crystal lies 12 meV per atom above another structure of this formula, one from our own calculations in space group Pc."]}, "run_times": {"this_property": ["r²SCAN DFPT Γ-point phonons, permittivity and Born charges with their ground state (8 atoms, 5×5×5 k-mesh, further k-points of its own for the field's response): 9 s on 16 vCPUs (AMD EPYC).", "r²SCAN DFPT Raman tensors and χ⁽²⁾ with their ground state (8 atoms, 4×4×4 k-mesh, 6×6×6 k-mesh for the density and further k-points of its own for the field's response): 63 s on 16 vCPUs (AMD EPYC).", "Together these used 19 vCPU-minutes."]}}